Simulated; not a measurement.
{"formula": "C5H6N2", "space_group": "P2_12_12_1", "property": "band gap under pressure", "method": {"name": "r²SCAN+rVV10, from cells of slightly less and more volume with the shape and atoms relaxed, at 0 K", "program": "dft", "known_error": "In our tests of r²SCAN on nine mostly stiff crystals without moments, the gap's dE/d ln V was on average 1.0 eV from the measured one and its dE/dP 7 meV per GPa, though a soft crystal's error per GPa can be many times that."}, "notes": ["Its molecules, chains or layers are only weakly bound to one another, so the modulus, and any slope per GPa, is rough.", "The remaining notes are on the crystal's structure and ground state.", "In a crystal of molecules, the gap in r²SCAN+rVV10 was typically 35 to 45% narrower than by G₀W₀ in our tests."], "structure": {"cell": {"a": 5.385, "b": 7.012, "c": 11.877}, "sites": [["C", "4a", 0.0238, 0.0422, 0.0309], ["C", "4a", 0.062, 0.6375, 0.372], ["C", "4a", 0.0777, 0.1301, 0.2255], ["C", "4a", 0.126, 0.0548, 0.6432], ["C", "4a", 0.2506, 0.9432, 0.0415], ["H", "4a", 0.0102, 0.5011, 0.639], ["H", "4a", 0.0474, 0.6326, 0.8478], ["H", "4a", 0.0111, 0.2044, 0.3], ["H", "4a", 0.173, 0.135, 0.4709], ["H", "4a", 0.2348, 0.7167, 0.3731], ["H", "4a", 0.2517, 0.6283, 0.5754], ["N", "4a", 0.1026, 0.5423, 0.5671], ["N", "4a", 0.2054, 0.9626, 0.7355]], "relaxed_in": "r²SCAN+rVV10", "starting_structure": "a measured one from the Crystallography Open Database"}, "values": {"gap_slope_with_pressure_meV_per_GPa": -97.0, "gap_slope_with_log_volume_eV": 1.22, "least_direct_gap_slope_with_log_volume_eV": 1.2, "hydrostatic_bulk_modulus_GPa": 12.6}, "ground_state": {"method": "r²SCAN+rVV10", "program": "dft", "energy_above_hull_meV_per_atom": 154, "band_gap_eV": 3.78, "magnetic_order": "none"}, "notes_on_the_results": {"notes": ["With 2% less and more volume (steps of 0.02 in ln V), and the shape and atoms relaxed, the pressure changes by +0.27 and −0.23 GPa, which is a bulk modulus of 12.6 GPa. Each 1% of volume changes a by 0.33%, b by 0.41% and c by 0.26%.", "The r²SCAN+rVV10 gap changes by −25 meV when squeezed and by +24 meV when stretched, so dE/d ln V is 1.22 eV and dE/dP is −97.0 meV per GPa.", "The least direct gap changes by −24 meV when squeezed and by +24 meV when stretched, so its dE/d ln V is 1.20 eV and its dE/dP is −95.0 meV per GPa.", "The remaining notes are on the crystal's structure and ground state.", "Its volume ends 6% smaller than in the measured structure from which it began. The calculation leaves out thermal and zero-point expansion."]}, "run_times": {"this_property": ["r²SCAN+rVV10 relaxation in a fixed cell, 8 runs (52 atoms, 108 k-points): from 21 s (1 step) to 65 s (7 steps) on 16 vCPUs (Intel Xeon), summing to 4.8 min.", "r²SCAN+rVV10 single point with band energies, 3 runs (52 atoms, 24 k-points, bands at 31 k-points): 11 to 15 s each on 16 vCPUs (Intel Xeon), summing to 41 s.", "Together these used 88 vCPU-minutes."]}}